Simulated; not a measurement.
{"series": "Core levels after a step on several surfaces: first HfCl₄ binds at X–H and loses Cl as HCl; and in this step the grafted group loses Cl as HCl to another X–H", "what_changes": "the surface", "about": "These values are gathered from the members' own records, and the series may have further members that aren't given here. A pair of members is compared in the methods that have both. The methods disagree on it if two put it in opposite orders, each by more than any stated margin, and it's otherwise too close to tell if one is within that margin. Signs are counted likewise. A percentage is null where the mean size is within the margin. Agreement between methods doesn't show that they're right.", "quantities": [{"quantity": "Hf 4f7/2 binding energy from the clean face's vacuum level, in eV", "methods_and_checks": ["Plane-wave PAW DFT in VASP 6.6.1, as the difference of total energies with and without a core hole, corrected on a surface for the hole's periodic images. Each functional takes the same structure, which r²SCAN+rVV10 in our DFT code relaxed, mostly from a learned potential's proposal. Each element's binding energies are tied to one measured line, so the functionals' agreement on their size shows little, and it's their changes between members that test them. The runs have a frozen core, and on our test molecules r²SCAN's 2p shifts of Al, Si, P and S were on average 6 to 7% larger than all-electron PySCF's, by up to 0.6 eV, and some metals' were off by as large a share or more. A small shift whose initial- and final-state parts nearly cancel can be off by a larger one. A member with unlike atoms of an element gives the sort that its note names. Unless the quantity names an element, that atom can be of another element from one member to the next, as the one that binds comes first. Outside metals each face has its own zero, its vacuum level, so a change of binding energy between faces includes that of their potentials, and spectra wouldn't show it as it stands. Members can differ in their site and coverage, and their own records have the known errors."], "members": [{"member": "Si(100)-(2×1), with one OH and one H on each dimer, and every OH on the same side of the row", "note": "4f7/2 of Hf in Cl2Hf, bonded to 2 Cl, and to 2 O of the surface; its own record has a doubt; its sort is unchecked against measurements. Its energy was slow to settle, probably as electrons drifted into a level that the hole pulls down, so every functional's value may include some or all of that transfer.", "r²SCAN": 21.52, "HSE06": 21.55, "PBEsol": 21.14}, {"member": "amorphous HfO₂ with 6.7 OH per nm²", "note": "4f7/2 of Hf in Cl2Hf, bonded to 2 Cl, and to 4 O of the surface; its sort is unchecked against measurements", "r²SCAN": 21.02, "HSE06": 21.02, "PBEsol": 20.64}, {"member": "amorphous InGaZnO₄ with 6.9 OH per nm²", "note": "4f7/2 of Hf in Cl2Hf, bonded to 2 Cl, and to 2 O of the surface; its sort is unchecked against measurements", "r²SCAN": 20.88, "HSE06": 20.91, "PBEsol": 20.53}, {"member": "amorphous SiO₂ with 4.1 OH per nm²", "note": "4f7/2 of Hf in Cl2Hf, bonded to 2 Cl, and to 2 O of the surface; its sort is unchecked against measurements", "r²SCAN": 23.32, "HSE06": 23.34, "PBEsol": 22.93}, {"member": "hydroxylated monoclinic HfO₂(-111), with 2.3 terminal OH and 2.3 bridging OH per nm²", "note": "4f7/2 of Hf in Cl2Hf, bonded to 2 Cl, and to 3 O of the surface; its sort is unchecked against measurements", "r²SCAN": 21.34, "HSE06": 21.34, "PBEsol": 20.99}, {"member": "hydroxylated monoclinic HfO₂(001), with 7.6 bridging OH per nm²", "note": "4f7/2 of Hf in Cl2Hf, bonded to 2 Cl, and to 3 O of the surface; its sort is unchecked against measurements", "r²SCAN": 21.64, "HSE06": 21.65, "PBEsol": 21.26}, {"member": "hydroxylated monoclinic ZrO₂(-111), with 4.5 bridging OH per nm²", "note": "4f7/2 of Hf in Cl2Hf, bonded to 2 Cl, and to 4 O of the surface; its sort is unchecked against measurements", "r²SCAN": 20.48, "HSE06": 20.43, "PBEsol": 20.17}, {"member": "hydroxylated α-Al₂O₃(0001), with 15.3 bridging OH per nm²", "note": "4f7/2 of Hf in Cl2Hf, bonded to 2 Cl, and to 3 O of the surface; its sort is unchecked against measurements", "r²SCAN": 20.7, "HSE06": 20.68, "PBEsol": 20.32}, {"member": "α-cristobalite SiO₂(101) with 4.9 single silanols per nm²", "note": "4f7/2 of Hf in Cl2Hf, bonded to 2 Cl, and to 2 O of the surface; its sort is unchecked against measurements", "r²SCAN": 23.29, "HSE06": 23.32, "PBEsol": 22.91}, {"member": "β-Si₃N₄(0001) with 6.0 NH₂ and 6.0 NH per nm²", "note": "4f7/2 of Hf in Cl2Hf, bonded to 2 Cl, and to 4 N of the surface; its sort is unchecked against measurements", "r²SCAN": 20.1, "HSE06": 20.07, "PBEsol": 19.72}], "agreement": {"margin": 0.1, "all methods": {"on_each_member's_sign": {"agree": 10, "disagree": 0}, "on_each_pair's_order": {"agree": 43, "disagree": 0, "too_close_to_tell": 2}}, "HSE06 against r²SCAN": {"on_each_member's_sign": {"agree": 10, "disagree": 0}, "on_each_pair's_order": {"agree": 43, "disagree": 0, "too_close_to_tell": 2}, "mean_difference": 0.002, "mean_absolute_difference_as_percent_of_the_mean_size": 0.1, "mean_absolute_difference_in_changes_between_members_as_percent_of_their_mean_size": 2.6}, "PBEsol against r²SCAN": {"on_each_member's_sign": {"agree": 10, "disagree": 0}, "on_each_pair's_order": {"agree": 44, "disagree": 0, "too_close_to_tell": 1}, "mean_difference": -0.368, "mean_absolute_difference_as_percent_of_the_mean_size": 1.7, "mean_absolute_difference_in_changes_between_members_as_percent_of_their_mean_size": 1.9}}}, {"quantity": "Cl 2p3/2 binding energy from the clean face's vacuum level, in eV", "methods_and_checks": ["Plane-wave PAW DFT in VASP 6.6.1, as the difference of total energies with and without a core hole, corrected on a surface for the hole's periodic images. Each functional takes the same structure, which r²SCAN+rVV10 in our DFT code relaxed, mostly from a learned potential's proposal. Each element's binding energies are tied to one measured line, so the functionals' agreement on their size shows little, and it's their changes between members that test them. The runs have a frozen core, and on our test molecules r²SCAN's 2p shifts of Al, Si, P and S were on average 6 to 7% larger than all-electron PySCF's, by up to 0.6 eV, and some metals' were off by as large a share or more. A small shift whose initial- and final-state parts nearly cancel can be off by a larger one. A member with unlike atoms of an element gives the sort that its note names. Unless the quantity names an element, that atom can be of another element from one member to the next, as the one that binds comes first. Outside metals each face has its own zero, its vacuum level, so a change of binding energy between faces includes that of their potentials, and spectra wouldn't show it as it stands. Members can differ in their site and coverage, and their own records have the known errors."], "members": [{"member": "Si(100)-(2×1), with one OH and one H on each dimer, and every OH on the same side of the row", "note": "2p3/2 of Cl in Cl2Hf, bonded to Hf; its sort is unchecked against measurements", "r²SCAN": 204.02, "HSE06": 204.08, "PBEsol": 204.0}, {"member": "amorphous HfO₂ with 6.7 OH per nm²", "note": "2p3/2 of Cl in Cl2Hf, bonded to Hf, and to Hf of the surface; its sort is unchecked against measurements", "r²SCAN": 203.15, "HSE06": 203.19, "PBEsol": 203.16}, {"member": "amorphous InGaZnO₄ with 6.9 OH per nm²", "note": "2p3/2 of Cl in Cl2Hf, bonded to Hf; its sort is unchecked against measurements", "r²SCAN": 203.53, "HSE06": 203.61, "PBEsol": 203.51}, {"member": "amorphous SiO₂ with 4.1 OH per nm²", "note": "2p3/2 of Cl in Cl2Hf, bonded to Hf; its sort is unchecked against measurements", "r²SCAN": 205.36, "HSE06": 205.4, "PBEsol": 205.34}, {"member": "hydroxylated monoclinic HfO₂(-111), with 2.3 terminal OH and 2.3 bridging OH per nm²", "note": "2p3/2 of Cl in Cl2Hf, bonded to Hf, and to Hf of the surface; its sort is unchecked against measurements", "r²SCAN": 203.6, "HSE06": 203.62, "PBEsol": 203.61}, {"member": "hydroxylated monoclinic HfO₂(001), with 7.6 bridging OH per nm²", "note": "2p3/2 of Cl in Cl2Hf, bonded to Hf, and to Hf of the surface; its sort is unchecked against measurements", "r²SCAN": 204.08, "HSE06": 204.13, "PBEsol": 204.06}, {"member": "hydroxylated monoclinic ZrO₂(-111), with 4.5 bridging OH per nm²", "note": "2p3/2 of Cl in Cl2Hf, bonded to Hf, and to Zr of the surface; its sort is unchecked against measurements", "r²SCAN": 203.21, "HSE06": 203.19, "PBEsol": 203.26}, {"member": "hydroxylated α-Al₂O₃(0001), with 15.3 bridging OH per nm²", "note": "2p3/2 of Cl in Cl2Hf, bonded to Hf; its sort is unchecked against measurements", "r²SCAN": 202.67, "HSE06": 202.67, "PBEsol": 202.7}, {"member": "α-cristobalite SiO₂(101) with 4.9 single silanols per nm²", "note": "2p3/2 of Cl in Cl2Hf, bonded to Hf; its sort is unchecked against measurements", "r²SCAN": 205.15, "HSE06": 205.19, "PBEsol": 205.15}, {"member": "β-Si₃N₄(0001) with 6.0 NH₂ and 6.0 NH per nm²", "note": "2p3/2 of Cl in Cl2Hf, bonded to Hf; its sort is unchecked against measurements", "r²SCAN": 202.17, "HSE06": 202.16, "PBEsol": 202.2}], "agreement": {"margin": 0.1, "all methods": {"on_each_member's_sign": {"agree": 10, "disagree": 0}, "on_each_pair's_order": {"agree": 42, "disagree": 0, "too_close_to_tell": 3}}, "HSE06 against r²SCAN": {"on_each_member's_sign": {"agree": 10, "disagree": 0}, "on_each_pair's_order": {"agree": 42, "disagree": 0, "too_close_to_tell": 3}, "mean_difference": 0.03, "mean_absolute_difference_as_percent_of_the_mean_size": 0.0, "mean_absolute_difference_in_changes_between_members_as_percent_of_their_mean_size": 3.2}, "PBEsol against r²SCAN": {"on_each_member's_sign": {"agree": 10, "disagree": 0}, "on_each_pair's_order": {"agree": 42, "disagree": 0, "too_close_to_tell": 3}, "mean_difference": 0.005, "mean_absolute_difference_as_percent_of_the_mean_size": 0.0, "mean_absolute_difference_in_changes_between_members_as_percent_of_their_mean_size": 2.5}}}, {"quantity": "shift from the substrate's own line, of a surface atom that the species has changed, in eV", "methods_and_checks": ["Plane-wave PAW DFT in VASP 6.6.1, as the difference of total energies with and without a core hole, corrected on a surface for the hole's periodic images. Each functional takes the same structure, which r²SCAN+rVV10 in our DFT code relaxed, mostly from a learned potential's proposal. Each element's binding energies are tied to one measured line, so the functionals' agreement on their size shows little, and it's their changes between members that test them. The runs have a frozen core, and on our test molecules r²SCAN's 2p shifts of Al, Si, P and S were on average 6 to 7% larger than all-electron PySCF's, by up to 0.6 eV, and some metals' were off by as large a share or more. A small shift whose initial- and final-state parts nearly cancel can be off by a larger one. A member with unlike atoms of an element gives the sort that its note names. Unless the quantity names an element, that atom can be of another element from one member to the next, as the one that binds comes first. Outside metals each face has its own zero, its vacuum level, so a change of binding energy between faces includes that of their potentials, and spectra wouldn't show it as it stands. Members can differ in their site and coverage, and their own records have the known errors."], "members": [{"member": "amorphous HfO₂ with 6.7 OH per nm²", "note": "1s of surface O bonded to Hf, and to Hf of the species; its sort is unchecked against measurements", "r²SCAN": -0.22, "HSE06": -0.23, "PBEsol": -0.24}, {"member": "amorphous InGaZnO₄ with 6.9 OH per nm²", "note": "1s of surface O bonded to In, and to Hf of the species; its sort is unchecked against measurements", "r²SCAN": 0.06, "HSE06": 0.08, "PBEsol": 0.06}, {"member": "amorphous SiO₂ with 4.1 OH per nm²", "note": "1s of surface O bonded to Si, and to Hf of the species; its sort is unchecked against measurements", "r²SCAN": -0.62, "HSE06": -0.59, "PBEsol": -0.55}, {"member": "hydroxylated monoclinic HfO₂(-111), with 2.3 terminal OH and 2.3 bridging OH per nm²", "note": "4f7/2 of surface Hf bonded to 6 O, and to Cl of the species; its sort is unchecked against measurements", "r²SCAN": 0.13, "HSE06": 0.14, "PBEsol": 0.1}, {"member": "hydroxylated monoclinic HfO₂(001), with 7.6 bridging OH per nm²", "note": "4f7/2 of surface Hf bonded to 6 O, and to Cl of the species; its sort is unchecked against measurements", "r²SCAN": 0.46, "HSE06": 0.49, "PBEsol": 0.42}, {"member": "hydroxylated monoclinic ZrO₂(-111), with 4.5 bridging OH per nm²", "note": "1s of surface O bonded to Zr, and to Hf of the species; its sort is unchecked against measurements", "r²SCAN": -1.42, "HSE06": -1.44, "PBEsol": -1.35}, {"member": "hydroxylated α-Al₂O₃(0001), with 15.3 bridging OH per nm²", "note": "1s of surface O bonded to 2 Al, and to Hf of the species; the mean of 1 at 0.01 and 1 at 0.35 in r²SCAN; its sort is unchecked against measurements", "r²SCAN": 0.18, "HSE06": 0.2, "PBEsol": 0.19}, {"member": "α-cristobalite SiO₂(101) with 4.9 single silanols per nm²", "note": "1s of surface O bonded to Si, and to Hf of the species; its sort is unchecked against measurements", "r²SCAN": -0.44, "HSE06": -0.42, "PBEsol": -0.38}, {"member": "β-Si₃N₄(0001) with 6.0 NH₂ and 6.0 NH per nm²", "note": "1s of surface N bonded to H and Si, and to Hf of the species; its sort is unchecked against measurements", "r²SCAN": 0.38, "HSE06": 0.39, "PBEsol": 0.36}], "agreement": {"margin": 0.1, "all methods": {"on_each_member's_sign": {"agree": 7, "disagree": 0, "too_close_to_tell": 2}, "on_each_pair's_order": {"agree": 33, "disagree": 0, "too_close_to_tell": 3}}, "HSE06 against r²SCAN": {"on_each_member's_sign": {"agree": 8, "disagree": 0, "too_close_to_tell": 1}, "on_each_pair's_order": {"agree": 33, "disagree": 0, "too_close_to_tell": 3}, "mean_difference": 0.0122, "mean_absolute_difference_as_percent_of_the_mean_size": 4.3, "mean_absolute_difference_in_changes_between_members_as_percent_of_their_mean_size": 2.9}, "PBEsol against r²SCAN": {"on_each_member's_sign": {"agree": 7, "disagree": 0, "too_close_to_tell": 2}, "on_each_pair's_order": {"agree": 33, "disagree": 0, "too_close_to_tell": 3}, "mean_difference": 0.0111, "mean_absolute_difference_as_percent_of_the_mean_size": 8.2, "mean_absolute_difference_in_changes_between_members_as_percent_of_their_mean_size": 7.7}}}]}